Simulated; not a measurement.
{"formula": "Nb2V3Fe", "space_group": "P6_3/mmc", "property": "optical response and colour of a metal", "method": {"name": "r²SCAN", "program": "dft", "known_error": "In our tests on 21 metals, its reflectance near 633 nm missed the measured one by 4 percentage points in the median, but by 19 to 28 in copper, TiN and AuAl₂, and in an earlier test by 38 in VN."}, "notes": ["The spectrum is that of independent particles, without local fields or spin–orbit coupling. The free electrons' damping isn't calculated, but taken as 0.1 eV. The transitions between bands are smeared by 0.1 eV, and their lifetimes, which would smooth peaks and dips, are left out.", "A reflectance is a flat surface's at normal incidence, and the colour is that of its mirror reflection in daylight. They and ε are means over polarisations. The film is free-standing and has that mean ε, and the sunlight is AM1.5G. The sphere is far smaller than the wavelength, and a value for a range is a mean over photon energy.", "These are the figures of the magnetic order that is given, and can change much with that order. The plasma energy and colour can be far off if the moments are false.", "The lowest plasmon is taken as the first energy at which ε₁ rises through zero with an ε₂ under 2, or under 5 if that zero is sharp. The strongest peak of energy loss can lie far higher. Over 8 eV ε₁ often grazes zero, so the plasmon can be many eV wide, and another zero could have counted. Its energy hasn't been tested against measurement.", "The remaining notes are on the crystal's structure and ground state.", "r²SCAN can give a metal moments that are too large, or that the real one lacks, and can choose the wrong order."], "values": {"unscreened_plasma_energy_of_free_electrons_eV": 3.28, "least_unscreened_plasma_energy_over_polarisations_eV": 3.02, "polarisation_of_plasmon_and_onset": "along c", "lowest_plasmon_eV": 9.98, "interband_onset_eV": null, "reflectance_percent": {"450 nm": 59, "550 nm": 61, "633 nm": 62, "650 nm": 62}, "permittivity_at_633_nm": {"ε1": 3.3, "ε2": 37}, "interband_ε2": {"0.5 eV": 62, "0.75 eV": 54, "1 eV": 45, "1.25 eV": 42, "1.5 eV": 41, "2 eV": 36, "3 eV": 20, "5 eV": 12}, "colour_CIELAB": {"L*": 82, "a*": 0, "b*": 2, "C*": 2}, "sunlight_absorbed_by_an_opaque_piece_percent": 38, "daylight_through_a_10_nm_film_percent": 13, "width_of_hyperbolic_range_eV": 0.0, "absorption_of_a_small_sphere_in_water_um2_per_um3": {"400 to 700 nm": 9.7, "700 to 1350 nm": 3.1}, "mean_interband_ε2_from_800_to_2500_nm": 47}, "structure": {"cell": {"a": 5.016, "c": 8.055}, "sites": [["Nb", "4f", "1/3", "2/3", 0.0581], ["V", "6h", 0.8318, 0.6636, 0.25], ["Fe", "2a", 0, 0, 0]], "relaxed_in": "r²SCAN", "starting_structure": "a calculated one from the Open Quantum Materials Database"}, "ground_state": {"method": "r²SCAN", "program": "dft", "energy_above_hull_meV_per_atom": 0, "magnetic_order": "ferromagnetic"}, "notes_on_the_results": {"notes": ["The free electrons' plasma energy is 3.28 eV (3.0 across c and 3.7 along c). The plasmon is given for light polarised along c, where the crystal conducts best. That polarisation's ε₁ first rises through zero at 0.64 eV, but with an ε₂ of 34 that is too damped to count as a plasmon. The lowest zero that is sharp, or has little loss, is the plasmon at 9.98 eV.", "Up to 8 eV, the mean ε₂ of the transitions between bands has a local peak of 22 at 4.3 eV. For light polarised along c, the ε₂ of the transitions between bands is already over 1 at 0.3 eV, the lowest energy that is looked at, so no onset is given. A clear window, in which it stays under 1 just above the plasmon, is looked for only where the plasmon lies under 5 eV.", "The absorption of a small sphere of it in water has no strong, clear peak between 0.5 and 5 eV, but rises to 33 μm² per μm³ by 5 eV. The sphere's plasmon needs ε₁ near −3.5 and a small ε₂.", "From 3.29 eV to 3.88 eV, ε₁ is negative for one polarisation and positive for another, and that is the widest of several such stretches. But to count as hyperbolic it has to be larger in size than ε₂ in both, and no such range is 0.05 eV wide. Within that stretch it comes nearest at 3.60 eV, where ε is 2.6 + 20i across c and −2.7 + 18i along c."]}, "run_times": {"this_property": ["r²SCAN single point with independent-particle optics (12 atoms, 600 k-points, 198 bands, k·p interpolation between the k-points, spin-polarised): 86 s on 16 vCPUs (AMD EPYC)."]}}